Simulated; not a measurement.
{"formula": "C12H13N5O2S", "space_group": "P-1", "property": "effective masses", "method": {"name": "r²SCAN+rVV10 without spin–orbit coupling or phonons, as the bare bands' conductivity masses, averaged over each edge's carriers at 300 K", "program": "The DFT code and BoltzTraP2 26.3.1"}, "notes": ["A carrier's mass is the harmonic mean over directions.", "The distance to the next band is the least at one k-point, among the states within 0.1 eV of the edge.", "A density-of-states mass gives the effective density of states at 300 K, and can lie under the conductivity mass where a band isn't parabolic.", "Values are capped at 50 mₑ. A heavier mass is only rough, and the interpolation's noise can make it far too light.", "Coordinates of k are in the reciprocal axes of the conventional cell.", "The remaining notes are on the crystal's structure and ground state.", "In a crystal of molecules, the gap in r²SCAN+rVV10 was typically 35 to 45% narrower than by G₀W₀ in our tests."], "values": {"electron_mass_mₑ": 11, "electron_masses_by_direction_mₑ": {"at 17° from [1−10]": 5.6, "at 14° from [110]": 15, "at 5° from c": 33}, "electron_density_of_states_mass_mₑ": 7.1, "effective_density_of_conduction_states_at_300_K_per_cm3": 4.8e+20, "conduction_bottom_at": "zone-boundary point k = (0, 0.5, −0.5)", "distance_to_the_next_conduction_band_eV": 0.08, "hole_mass_mₑ": 23, "hole_masses_by_direction_mₑ": {"at 15° from a": 10, "at 14° from the normal to the ab plane": 41, "at 3° from the normal to the ac plane": "over 50"}, "hole_density_of_states_mass_mₑ": 13, "effective_density_of_valence_states_at_300_K_per_cm3": 1.2e+21, "valence_top_at": "near k = (−0.07, 0.39, 0.21)", "distance_to_the_next_valence_band_eV": 0.0}, "structure": {"cell": {"a": 5.696, "b": 9.569, "c": 12.122, "alpha": 90.76, "beta": 91.58, "gamma": 102.55}, "sites": [["C", "2i", 0.0414, 0.0803, 0.1559], ["C", "2i", 0.0276, 0.9583, 0.737], ["C", "2i", 0.0764, 0.9418, 0.3184], ["C", "2i", 0.0861, 0.484, 0.2336], ["C", "2i", 0.1466, 0.4221, 0.897], ["C", "2i", 0.2109, 0.0189, 0.1052], ["C", "2i", 0.207, 0.8946, 0.6839], ["C", "2i", 0.2444, 0.88, 0.2668], ["C", "2i", 0.2603, 0.3831, 0.3942], ["C", "2i", 0.3119, 0.9184, 0.16], ["C", "2i", 0.3049, 0.3156, 0.8981], ["C", "2i", 0.4519, 0.7638, 0.6553], ["H", "2i", -0.0199, 0.3832, 0.9399], ["H", "2i", 0.0273, 0.9142, 0.4023], ["H", "2i", 0.0188, 0.5134, 0.3963], ["H", "2i", 0.0382, 0.8413, 0.8863], ["H", "2i", 0.2366, 0.5256, 0.9332], ["H", "2i", 0.2633, 0.0485, 0.0221], ["H", "2i", 0.2085, 0.2131, 0.8626], ["H", "2i", 0.3251, 0.8031, 0.3106], ["H", "2i", 0.3581, 0.3002, 0.9835], ["H", "2i", 0.3974, 0.3636, 0.2451], ["H", "2i", 0.445, 0.8718, 0.12], ["H", "2i", 0.4312, 0.1293, 0.4943], ["H", "2i", 0.467, 0.3547, 0.852], ["O", "2i", 0.0866, 0.4447, 0.7822], ["O", "2i", 0.1961, 0.4398, 0.1605], ["N", "2i", 0.1262, 0.4701, 0.3453], ["N", "2i", 0.2961, 0.7866, 0.7288], ["N", "2i", 0.3, 0.9381, 0.5875], ["N", "2i", 0.4065, 0.3331, 0.3257], ["N", "2i", 0.4538, 0.8511, 0.5694], ["S", "2i", 0.2339, 0.3484, 0.5282]], "relaxed_in": "r²SCAN+rVV10", "starting_structure": "a measured one from the Crystallography Open Database"}, "ground_state": {"method": "r²SCAN+rVV10", "program": "dft", "energy_above_hull_meV_per_atom": 192, "magnetic_order": "none"}, "notes_on_the_results": {"notes": ["The valence band comes within 0.02 eV of its top at the zone-boundary point k = (0, 0.5, −0.5) too.", "Holes, whose edge lies at a point near k = (−0.07, 0.39, 0.21): 10.1 mₑ at 15° from a, 40.8 at 14° from the normal to the ab plane and 110 at 3° from the normal to the ac plane, with a harmonic mean of 22.7. Their band comes within 0.02 eV of that edge at the zone-boundary point k = (0, 0.5, −0.5), where the gap counts as direct. Their density-of-states mass, with all bands and valleys, is 13.0 mₑ. At the edge's own wavevector, the next band lies 0.05 eV lower. Among the states within 0.1 eV of the edge, that vertical distance falls to zero."], "on_the_method": {"known_error": "We have no test on crystals of molecules or on bands as narrow as its electrons' and holes', whose masses depend strongly on the functional, and whose real carriers often hop as small polarons."}}, "run_times": {"this_property": ["r²SCAN+rVV10 single point with band energies, 5 runs (66 atoms, 16 k-points): from 15 s (bands at 1 k-point) to 57 s (bands at 320 k-points) on 16 vCPUs, summing to 3.0 min.", "BoltzTraP2, band interpolation and Boltzmann transport (66 atoms, 6 bands, 266 irreducible k-points): 3 s on 4 vCPUs (AMD EPYC).", "Together these used 49 vCPU-minutes."]}}